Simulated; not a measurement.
{"formula": "Pb2NbO2(SeO3)2Cl", "space_group": "P2_1", "property": "electronic permittivity and Born charges", "method": {"name": "HSE06 perturbation theory, with the ions held, on the structure from r²SCAN", "program": "dft", "known_error": "In our tests of HSE06 on 19 crystals without moments, the electronic permittivity was typically 2% from the measured one, and at worst 35% too low."}, "notes": ["The indices and the reflectance, at normal incidence, hold well below the gap and above the vibrations, and the polarisability is by Clausius and Mossotti's relation. A single permittivity is a mean over directions, and the single index and the reflectance follow from the mean electronic permittivity. The principal indices are listed lowest first, and the birefringence is their spread.", "Tensors have x along a and y in the plane of a and b, and a Born tensor is that of the atom at its site's listed position, with a row for each direction of the field. An element's sites are numbered in the structure's order.", "The structure's stability wasn't tested in HSE06.", "The values leave out spin–orbit coupling.", "The remaining notes are on the crystal's structure and ground state.", "The gap in r²SCAN is typically 20 to 30% too narrow, by our tests."], "structure": {"cell": {"a": 8.656, "b": 5.429, "c": 10.803, "beta": 112.31}, "sites": [["Pb", "2a", 0.1837, 0, 0.202], ["Pb", "2a", 0.3122, 0.4523, 0.5213], ["Nb", "2a", 0.342, 0.4465, 0.9302], ["Se", "2a", 0.1142, 0.9479, 0.7932], ["Se", "2a", 0.483, 0.4443, 0.2715], ["Cl", "2a", 0.1421, 0.9306, 0.4523], ["O", "2a", 0.0918, 0.3998, 0.2654], ["O", "2a", 0.1262, 0.2184, 0.8807], ["O", "2a", 0.1759, 0.7344, 0.923], ["O", "2a", 0.3185, 0.3815, 0.1267], ["O", "2a", 0.3289, 0.505, 0.7648], ["O", "2a", 0.421, 0.6967, 0.3339], ["O", "2a", 0.4383, 0.2198, 0.3672], ["O", "2a", 0.4695, 0.1415, 0.9637]], "relaxed_in": "r²SCAN", "starting_structure": "a measured one from the Crystallography Open Database"}, "values": {"electronic_permittivity": 4.01, "refractive_index": 2.0, "principal_refractive_indices": [1.897, 2.024, 2.084], "birefringence": 0.187, "reflectance_below_the_gap": 0.112, "electronic_polarisability_Å3_per_formula_unit": 28.1, "electronic_permittivity_tensor": [[3.65, 0, 0.15], [0, 4.34, 0], [0.15, 0, 4.05]], "born_charges_e": [{"site": "Pb1", "mean": 3.2, "tensor": [[3.16, -0.06, 0.13], [0.15, 3.7, -0.07], [0, -0.15, 2.75]]}, {"site": "Pb2", "mean": 3.59, "tensor": [[2.86, -0.08, 0.35], [-0.15, 3.61, 0.19], [0.16, 0.31, 4.29]]}, {"site": "Nb", "mean": 6.61, "tensor": [[5.69, -0.52, 0.23], [0.36, 7.58, 0.57], [0.97, -0.75, 6.55]]}, {"site": "Se1", "mean": 3.05, "tensor": [[2.74, 0.11, 1.3], [0.19, 3.84, 0.15], [1.14, 0.22, 2.56]]}, {"site": "Se2", "mean": 2.84, "tensor": [[1.7, -0.07, -0.41], [-0.01, 3.53, 0.18], [-0.35, 0.33, 3.28]]}, {"site": "Cl", "mean": -1.6, "tensor": [[-1.13, 0.07, 0.1], [0.01, -2.04, 0.21], [0.14, 0.16, -1.62]]}, {"site": "O1", "mean": -1.96, "tensor": [[-2.51, 0.71, -0.63], [0.76, -1.77, -0.1], [-1.35, 0.18, -1.59]]}, {"site": "O2", "mean": -2.22, "tensor": [[-1.97, -0.69, -0.63], [-0.3, -3.27, -1.18], [-0.52, -0.67, -1.41]]}, {"site": "O3", "mean": -2.14, "tensor": [[-1.83, 1.21, -0.59], [0.69, -2.85, 0.85], [-0.44, 0.79, -1.74]]}, {"site": "O4", "mean": -2.03, "tensor": [[-1.38, -0.49, 0.5], [-0.62, -1.54, -0.07], [-0.12, 0.1, -3.19]]}, {"site": "O5", "mean": -2.24, "tensor": [[-1.35, -0.08, 0.93], [-0.17, -1.3, 0.36], [1.05, 0.35, -4.08]]}, {"site": "O6", "mean": -2.05, "tensor": [[-1.66, 0.24, -0.22], [0.78, -2.84, -0.47], [0.23, -0.47, -1.63]]}, {"site": "O7", "mean": -2.16, "tensor": [[-1.92, 0.11, -0.18], [-0.24, -2.44, 0.49], [0.3, 0.4, -2.11]]}, {"site": "O8", "mean": -2.88, "tensor": [[-2.39, 1.55, -0.87], [2.19, -4.2, 1.38], [-1.23, 1.26, -2.06]]}]}, "ground_state": {"method": "r²SCAN", "program": "dft", "energy_above_hull_meV_per_atom": 0, "magnetic_order": "none"}, "run_times": {"this_property": ["HSE06 single point (28 atoms, 12 k-points): 43 s on 16 vCPUs (Intel Xeon).", "HSE06 DFPT permittivity and Born charges with their ground state (28 atoms, 12 k-points, further k-points of its own for the field's response): 4.5 min on 32 vCPUs (Intel Xeon).", "Together these used 2.6 vCPU-hours."]}}